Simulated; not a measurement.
{"film": "amorphous In–Ga–Zn oxide (In:Ga:Zn = 2:1:2)", "defect": "one H in an oxygen vacancy", "method": "Plane-wave PAW DFT in VASP 6.6.1, with the potentials In_d, Ga_d_GW, Zn, O and H, at 450 eV, in a periodic amorphous cell of about 72 metal atoms, made self-consistent at the one k-point (¼, ¼, ¼). Each run begins with a rough one in PBEsol, which in a charged cell gives a BRMIX warning, as it starts from neutral atoms. Every run is a single point at a structure that r²SCAN relaxed in our DFT code, in a cell that a learned potential had quenched. A defect's structure is a minimum from a search about one site. It needn't be the lowest there, nor its charge the stable one. The cell has one defect for about 100 O, and a uniform background cancels any charge. Its O are matched to the perfect film's by the least movement, which also names any vacant site, and a distance from the defect is from the nearest of that site and its H. r²SCAN and LAK are meta-GGAs, and HSE06 is a screened hybrid. A hyperfine coupling, as ESR or ENDOR sees it, is between the cell's one unpaired electron and a nucleus, with the atoms at rest, scalar relativity and no spin–orbit coupling. It has an isotropic (Fermi contact) part and a dipolar one, and its principal values include both. The core's polarisation is included for O, and left out for the metals. The nuclear g-factors are 5.586 for ¹H, −0.758 for ¹⁷O, 1.231 for ¹¹⁵In, 1.344 for ⁶⁹Ga and 0.350 for ⁶⁷Zn, from PySCF's table. An atom's spin is that within its own sphere, so the atoms' spins add up to less than one, and H's small sphere holds only about 37% of a neutral H atom's. The spread is the share of the atoms over which the spin lies, by the participation ratio of their spins' sizes. The pattern's standard deviation is that in field of all the ESR lines together, resolved splittings included, from the couplings of all the cell's In, Ga and H, taken as those isotopes, over all directions, at a g of 2 and in a much greater field. It isn't one line's width, and where one nucleus gives most of it, ESR may see separate lines. In, Ga and Zn count as bonded to O within 2.65, 2.35 and 2.5 Å, and to H within 2.45, 2.2 and 2.25, and H to O within 1.3.", "film's_making": "The film is modelled by 7 cubic, periodic and stoichiometric cells of 161 atoms, with no surface and no hydrogen of their own. A learned potential cooled each from a melt, at 10 K/ps from 1,900 to 700 K, at no pressure. 1 more of this film's cells was dropped for beginning to crystallise. r²SCAN relaxed the cells to zero pressure, though a cube keeps a shear stress of about 1 GPa, and aged them: it put a vacancy (neutral, and +2) or a proton at each O, or a hydride beside each metal atom, relaxed, undid that and relaxed again, and kept any form that was over 0.04 eV lower with no O–O or metal–metal bond. A wider search can still find lower ones. A sputtered or ALD film isn't made so, and its structure may differ.", "known_errors": "Such a form is almost never the stable one, and many sites have none. Of about 2,100, 99% lay over the mean of the two neighbouring charges in HSE06, and a neutral H atom by 1.7 to 3.2 eV. In eight small radicals in r²SCAN, each element's largest principal values were on average within 3% of those of PySCF with all electrons. In another, whose spin lies in a p orbital of O, r²SCAN's isotropic part there was 50% too large, and HSE06's 4%. At a Zn with spin in its d shell, the core's term that is left out can exceed the isotropic coupling. In six defects' cells in r²SCAN, four k-points moved the largest isotropic coupling by at most 3%, though in three the gap closed, so a larger cell, which wasn't tried, might not hold the electron so. LAK's and HSE06's values are at r²SCAN's structure, and would differ at their own. No second code has repeated a film.", "lab_check": "Against the largest principal values at ten nuclei, of interstitial Zn in ZnSe, H in CaF₂, muonium in MgO and the radicals ZnH, GaO and InO, HSE06's median miss was 5%, with eight within 30%, which passes our bars of 15% and three quarters. r²SCAN's was 5%, and LAK's 6%. But the only Ga and In among them, in GaO and InO, were 46 and 68% too small in HSE06, 30 and 44% in r²SCAN, and 10 and 12% in LAK. We found no measured coupling of a vacancy, or in a film.", "series": "Hyperfine couplings: single H atoms in oxygen vacancies in amorphous In–Ga–Zn oxide (In:Ga:Zn = 2:1:2)", "cell": {"name": "cell 7, site 113", "atoms_with_no_defect": "In28 Ga14 Zn28 O91", "side_Å": 12.69, "film's_density_g/cm³": 6.03}, "charge": "0", "hydrogen_is": "H on metal", "metals_about_the_vacant_site_in_the_perfect_film": "InGaZn", "about_this_form": ["This form is a separate and much higher structure, and not the next lower charge's form with one electron fewer."], "electrons": "one more than O²⁻, OH⁻, H⁻ and H₂ need", "spin's_spread": {"r²SCAN": 0.043, "LAK": 0.042, "HSE06": 0.036}, "atom_with_the_most_spin_in_its_sphere": {"r²SCAN": "In 12", "LAK": "In 12", "HSE06": "In 12"}, "nuclei,_which_are_any_H_and_the_atoms_with_the_most_spin_or_contact_density": [{"nucleus": "¹H of atom 160", "neighbours_(and_how_many_O_each_metal_has)": "Ga at 1.59 Å (3 O), Zn at 1.76 Å (3 O); nearest O at 2.61 and 2.67 Å", "spin_in_s,_p_and_d": {"r²SCAN": "0.001 0.000 0.000", "LAK": "0.000 0.000 0.000", "HSE06": "0.001 0.000 0.000"}, "isotropic_coupling_MHz": {"r²SCAN": 2.1, "LAK": 1.1, "HSE06": 2.6}, "principal_values_MHz": {"r²SCAN": [1.0, 1.3, 4.1], "LAK": [0.0, 0.2, 3.2], "HSE06": [1.4, 1.7, 4.8]}}, {"nucleus": "¹¹⁵In of atom 12", "neighbours": "O at 2.07, 2.10 and 2.14 Å; nearest metal Zn at 3.24 Å", "from_the_defect_Å": 1.65, "in_the_perfect_film": "O at 2.01, 2.06, 2.08 and 2.09 Å; nearest metal Ga at 3.19 Å", "moved_from_there_Å": 0.39, "spin_in_s,_p_and_d": {"r²SCAN": "0.131 0.094 0.002", "LAK": "0.142 0.103 -0.003", "HSE06": "0.152 0.094 0.004"}, "isotropic_coupling_MHz": {"r²SCAN": 4055, "LAK": 4235, "HSE06": 4280}, "principal_values_MHz": {"r²SCAN": [3958, 3963, 4243], "LAK": [4131, 4136, 4438], "HSE06": [4176, 4182, 4483]}}, {"nucleus": "¹⁷O of atom 74", "neighbours_(and_how_many_O_each_metal_has)": "In at 2.05 Å (5 O), In at 2.07 Å (3 O), In at 2.19 Å (5 O)", "from_the_defect_Å": 2.92, "in_the_perfect_film": "In at 2.06 Å (6 O), In at 2.08 Å (4 O), In at 2.16 Å (5 O)", "moved_from_there_Å": 0.27, "spin_in_s,_p_and_d": {"r²SCAN": "0.004 0.081 0.000", "LAK": "0.004 0.080 0.000", "HSE06": "0.004 0.077 0.000"}, "isotropic_coupling_MHz": {"r²SCAN": -31.2, "LAK": -34.4, "HSE06": -30.6}, "principal_values_MHz": {"r²SCAN": [-15.3, -15.8, -62.4], "LAK": [-19.7, -20.1, -63.4], "HSE06": [-15.0, -15.7, -61.1]}}, {"nucleus": "¹⁷O of atom 95", "neighbours_(and_how_many_O_each_metal_has)": "Zn at 1.91 Å (3 O), In at 2.23 Å (6 O), In at 2.24 Å (6 O)", "from_the_defect_Å": 2.44, "in_the_perfect_film": "Ga at 1.83 Å (4 O), Zn at 1.98 Å (4 O), In at 2.25 Å (5 O)", "moved_from_there_Å": 1.74, "spin_in_s,_p_and_d": {"r²SCAN": "0.003 0.050 0.000", "LAK": "0.004 0.052 0.000", "HSE06": "0.003 0.043 0.000"}, "isotropic_coupling_MHz": {"r²SCAN": -27.1, "LAK": -29.9, "HSE06": -24.6}, "principal_values_MHz": {"r²SCAN": [-17.7, -17.8, -45.8], "LAK": [-20.7, -20.8, -48.2], "HSE06": [-16.1, -16.4, -41.4]}}, {"nucleus": "¹¹⁵In of atom 20", "neighbours": "O at 2.08, 2.13, 2.16, 2.17 and 2.19 Å; nearest metal Ga at 3.07 Å", "from_the_defect_Å": 2.22, "in_the_perfect_film": "O at 2.07, 2.14, 2.18, 2.18, 2.25 and 2.28 Å; nearest metal Ga at 3.09 Å", "moved_from_there_Å": 0.17, "spin_in_s,_p_and_d": {"r²SCAN": "0.011 0.016 0.009", "LAK": "0.010 0.016 0.010", "HSE06": "0.013 0.017 0.009"}, "isotropic_coupling_MHz": {"r²SCAN": 325, "LAK": 252, "HSE06": 353}, "principal_values_MHz": {"r²SCAN": [300, 301, 372], "LAK": [226, 228, 302], "HSE06": [326, 328, 404]}}, {"nucleus": "⁶⁷Zn of atom 66", "neighbours": "O at 1.91, 1.99 and 1.99 Å; H at 1.76 Å; nearest metal In at 2.93 Å", "from_the_defect_Å": 1.76, "in_the_perfect_film": "O at 1.92, 1.93, 1.98 and 2.05 Å; nearest metal Ga at 3.06 Å", "moved_from_there_Å": 0.22, "spin_in_s,_p_and_d": {"r²SCAN": "-0.002 0.000 0.009", "LAK": "-0.003 -0.001 0.010", "HSE06": "-0.002 0.001 0.007"}, "isotropic_coupling_MHz": {"r²SCAN": -10.4, "LAK": -14.5, "HSE06": -8.0}, "principal_values_MHz": {"r²SCAN": [-8.5, -10.0, -12.7], "LAK": [-12.5, -14.2, -16.9], "HSE06": [-6.1, -7.9, -10.0]}}, {"nucleus": "¹¹⁵In of atom 10", "neighbours": "O at 2.11, 2.11, 2.12, 2.21 and 2.24 Å; nearest metal Ga at 2.97 Å", "from_the_defect_Å": 4.84, "in_the_perfect_film": "O at 2.10, 2.12, 2.15, 2.21, 2.24 and 2.50 Å; nearest metal Ga at 2.91 Å", "moved_from_there_Å": 0.19, "spin_in_s,_p_and_d": {"r²SCAN": "0.002 0.001 0.001", "LAK": "0.002 0.001 0.001", "HSE06": "0.002 0.001 0.001"}, "isotropic_coupling_MHz": {"r²SCAN": 52.6, "LAK": 43.3, "HSE06": 47.6}, "principal_values_MHz": {"r²SCAN": [50.5, 50.9, 56.6], "LAK": [41.0, 41.4, 47.4], "HSE06": [45.3, 45.7, 51.7]}}], "ESR_pattern's_standard_deviation_mT": {"whole": {"r²SCAN": 417.7, "LAK": 435.6, "HSE06": 441.0}, "without_the_nucleus_that_adds_most": {"r²SCAN": 34.3, "LAK": 27.0, "HSE06": 37.0}}, "run_times": ["r²SCAN single point with spin, and hyperfine couplings, in VASP (161 atoms): 2,472 s on 16 vCPUs (AMD EPYC).", "LAK single point with spin, and hyperfine couplings, in VASP (161 atoms): 4,190 s on 16 vCPUs (Intel Xeon).", "HSE06 single point with spin, and hyperfine couplings, in VASP (161 atoms): 3,794 s on 32 vCPUs (AMD EPYC)."]}